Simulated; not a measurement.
{"formula": "BaNdFe2O5", "space_group": "P4/mmm", "property": "relaxed structure and formation energy", "method": {"name": "r²SCAN+U (U = 2.5 eV on Fe)", "program": "our DFT code", "known_error": "On oxides and halides with a U in our tests, it missed measured formation enthalpies by 0.03 eV per atom and volumes by 1% on average. Its competing phases and elements may have used any of our builds. Put on one zero, their energies agreed within 0.13 meV per atom in nine of ten, but about one magnetic run in fifty ended in another state."}, "notes": ["A learned potential took the relaxation's first steps, and DFT finished it. No distortion of lower symmetry was looked for, except any that an order of spins or orbitals brings, so the crystal may be unstable against one.", "The hull is built from a list of measured and predicted phases of these elements, in the same method. Most of those were relaxed by a learned potential and then loosely by DFT, which in a few left the potential's cell as it was.", "The energies of the metals with a U, and of O₂, F₂ and Cl₂, each have a shift that is fitted to measured formation enthalpies.", "A label such as O1 counts that element's sites, in the structure's order.", "The formation energy is relative to bcc Ba, double hcp Nd, Fe's fitted energy and O₂'s fitted energy.", "A real form can lie above another if it is made at high pressure or temperature. DFT can also misrank two forms, as r²SCAN puts rutile above anatase, and hcp Co above bcc.", "Nd is calculated as trivalent, with its 4f electrons held in the core, so their moment and levels are left out. Its PAW file is pslibrary's, regenerated with an added f projector that was set by agreement with VASP.", "Holding 4f in the core leaves false steps in formation energy from one lanthanide to the next. In our tests against measurement, and relative to La₂O₃, the sesquioxides in plain r²SCAN are bound too weakly by 0.4 eV for each Pr, 0.25 for Nd and 0.1 for Sm, and too strongly by up to 0.1 for Tb to Er and 0.2 for Tm. Gd's and Lu's, with 4f in the valence, are 0.15 and 0.2 too weak on that scale. The steps are smaller in alloys. The energy above the hull mostly cancels these steps. A frozen 4f shell overstates the lanthanides' contraction. In our r²SCAN tests against measured cells, insulators' volumes were typically 2% too large with Pr or Nd and 1 to 2% too small with Dy to Tm, against 0.5% too large with Y, La or Lu.", "Its gap is called direct or indirect in the zone of the magnetic cell, which is twice as large as the crystal's primitive cell and folds its bands.", "In our tests on oxides, the gap in r²SCAN with a U missed measured ones by 0.5 eV on average, and was about as often too wide as too narrow.", "r²SCAN+U can choose the wrong magnetic order, or give one to a crystal that really has none."], "caution": "Some of these results are doubtful; see the notes after them.", "values": {"formation_energy_eV_per_atom": -2.558, "energy_above_hull_meV_per_atom": 18, "band_gap_eV": 0.94, "gap_is_direct": false, "least_direct_gap_eV": 1.0, "density_g_per_cm3": 6.56, "volume_Å3_per_atom": 13.31, "magnetic_order_without_4f_moments": "antiferromagnetic", "kind_of_order_is_decided_in_this_method": true, "net_moment_without_4f_moments_μB_per_formula_unit": 0.0, "dimensions_of_bonding": 3, "is_polar": false, "nearest_neighbours_Å": {"Fe–O": 2.01, "Nd–O": 2.49, "Ba–O": 2.81}, "neighbours": {"Ba": "12 O (4 at 2.81 and 8 at 3.03 Å) [BaO₁₂ cuboctahedron]", "Nd": "8 O at 2.49 Å [NdO₈ cube]", "Fe": "5 O at 2.01 Å [FeO₅ square pyramid]", "O1": "2 Fe at 2.01 Å (180° apart) and 4 Ba at 2.81 Å", "O2": "2 Fe at 2.01 Å (164° apart), 2 Nd at 2.49 Å and 2 Ba at 3.03 Å"}, "shortest_distances_of_other_pairs_Å": {"Nd–Fe": 3.33, "Ba–Fe": 3.45, "Fe–Fe": 3.57, "Ba–Nd": 3.79, "Ba–Ba": 3.97, "Nd–Nd": 3.97}, "lowest_mixture_of_other_formulas": [{"formula": "Ba2NdFe3O8", "space_group": "P4/mmm", "share_of_atoms": 0.778, "formation_energy_eV_per_atom": -2.536, "structure_is_by_analogy": true}, {"formula": "Nd2O3", "space_group": "Ia-3", "share_of_atoms": 0.093, "formation_energy_eV_per_atom": -3.705, "structure_is_from": "the Materials Project"}, {"formula": "NdFeO3", "space_group": "Pnma", "share_of_atoms": 0.093, "formation_energy_eV_per_atom": -2.806, "structure_is_from": "the Materials Project"}, {"formula": "Fe", "share_of_atoms": 0.037}], "energy_above_that_mixture_meV_per_atom": 18}, "measured": ["Measured at an unlisted temperature: a = 3.964 Å and c = 7.648 Å (Woodward et al., Journal of the American Chemical Society, 2003; COD 4113934). The relaxed volume is 0.3% smaller. In the measured cell, the relaxed fractional coordinates put every atom within 0.05 Å of its measured place.", "Measured: volume 13.44 Å³/atom (diffraction).", "Measured: volume 13.31 Å³/atom (diffraction)."], "structure": {"cell": {"a": 3.974, "c": 7.585}, "sites": [["Ba", "1a", 0, 0, 0], ["Nd", "1b", 0, 0, 0.5], ["Fe", "2h", 0.5, 0.5, 0.2646], ["O", "1c", 0.5, 0.5, 0], ["O", "4i", 0, 0.5, 0.3014]], "relaxed_in": "r²SCAN+U (U = 2.5 eV on Fe)", "before_relaxation": {"source": "a measured one from the Crystallography Open Database", "space_group": "P4/mmm", "cell": {"a": 3.964, "c": 7.648}, "sites": [["Ba", "1a", 0, 0, 0], ["Nd", "1b", 0, 0, 0.5], ["Fe", "2h", 0.5, 0.5, 0.259], ["O", "1c", 0.5, 0.5, 0], ["O", "4i", 0, 0.5, 0.3051]]}}, "notes_on_the_results": {"notes": ["Through its 12 O, Ba shares faces with 4 Ba, 2 Nd and 8 Fe, and corners with 4 Ba and 8 Nd. Through its 8 O, Nd shares faces with 2 Ba, edges with 4 Nd and 8 Fe, and corners with 8 Ba. Through its 5 O, Fe shares faces with 4 Ba, edges with 4 Nd, and corners with 5 Fe (Fe–O–Fe 164 to 180°).", "Another structure of this formula, one from the Materials Project in space group Pmma, lies 7 meV per atom below the crystal. That structure has a formation energy of −2.565 eV per atom and 13.5 Å³ per atom, and is listed with 18 atoms in its primitive cell. On its own mesh of k-points, that structure's gap is 1.4 eV in r²SCAN+U (a full calculation may find another magnetic order, and a gap that differs by about 1 eV).", "The relaxed crystal is itself among the listed phases, one from the Materials Project, and the Materials Project or the COD lists a sample in its space group.", "The lowest calculated mixture of competing phases rests on the fitted energy of Fe, with which that metal's compounds are usually off by 0.1 eV for each of its atoms, and seldom by over 0.3. Alloys and other metal-rich compounds of Fe are left out in r²SCAN+U, and one of them might lower the mixture.", "Occupations of the d shells' natural orbitals, out of 1 for each spin, with U = 2.5 eV on Fe: Fe, majority 1.00 × 3, 0.98 × 2 and minority 0.51, 0.24, 0.09 × 3."]}, "run_times": {"relaxation_and_ground_state": ["Our DFT code, r²SCAN+U single point, 15 runs: from 11 s (9 atoms, 64 k-points, spin-polarised) to 33 s (9 atoms, 810 k-points, spin-polarised) on 4 vCPUs (AMD EPYC), summing to 5.5 min.", "Our DFT code, r²SCAN+U single point, 6 runs (18 atoms, spin-polarised): from 10 s (108 k-points, light settings) to 29 s (400 k-points) on 16 vCPUs (AMD EPYC), summing to 92 s.", "Our DFT code, r²SCAN+U search for the lowest filling of the orbitals (9 atoms, 18 k-points, spin-polarised, light settings): 17 s on 4 vCPUs (AMD EPYC).", "Our DFT code, r²SCAN+U relaxation, 3 runs (spin-polarised): from 13 s (9 atoms, 294 k-points, 6 steps) to 22 s (18 atoms, 150 k-points, 5 steps) on 16 vCPUs (AMD EPYC), summing to 52 s.", "Our DFT code, r²SCAN+U single point with band energies, 3 runs (18 atoms, 400 k-points, spin-polarised): from 18 s (bands at 5 k-points) to 34 s (bands at 61 k-points) on 16 vCPUs (AMD EPYC), summing to 83 s.", "Together these used 84 vCPU-minutes."]}}